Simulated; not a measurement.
{"material": "amorphous Hf₀.₉Zr₀.₁O₁.₇₁N₀.₁₉ on Si", "family": "amorphous insulators on silicon, germanium and other cubic channels", "design": {"channel": "Si", "host": "Hf", "guest": "Zr", "share": 0.1, "nitrogen": 0.1}, "what": "one periodic stack of amorphous Hf₀.₉Zr₀.₁O₁.₇₁N₀.₁₉ and Si(001), with two interfaces", "formula": "Hf35Zr4N10O79Si88", "method": "A stack is periodic, with two abrupt interfaces on Si(001), and has no native oxide, interlayer, hydrogen or fixed charge. The insulator has just enough extra anions to take the electrons of the faces' cut bonds. The insulator was melted and quenched between the faces by the learned potential PET-MAD, with every mass set to 25 u, under restraints that keep the channel whole, its back bonds free of anions, the anions apart and the film unpolarised. Then r²SCAN relaxed it for up to about eight steps at one k-point, with the channel's inner planes held, and lined up the two sides by the potentials at their atoms. The insulator's edges are medians over 6 cells of the glass alone, which PET-MAD quenched and r²SCAN relaxed. They are from PBE0 with 1/ε∞ of exact exchange, in one snapshot of PET-MAD's zero-point and 300 K vibrations. The channel's edges are HSE06's at r²SCAN's lattice, with the valence edge raised as spin–orbit coupling raises r²SCAN's. The code is our DFT code, but for the channel's lattice and spin–orbit shift and the glass's ε∞, which are VASP's.", "check_against_measurements": {"summary": "This method failed its check, against internal photoemission from one group on 12 channels and photoemission from seven groups on silicon. Between channels, a change in the insulator's conduction edge over the channel's valence edge was 0.68 eV off (root mean square), where 0.5 was allowed and predicting no change gives 0.70. A change of insulator was 0.69 eV off for electrons, against 0.64, and 0.87 for holes, against 0.92. Without silica, both were about twice as far off as predicting no change. Against internal photoemission, the conduction edges of insulators other than silica lay 0.5 eV too low on silicon, on average, and 0.5 eV too high on germanium. Barriers for holes were 0.7 eV too high on average, and Al₂O₃'s and HfO₂'s on silicon 0.9 to 2.3 eV too high. Nine of the alloy channels weren't compared, SiGe among them. The channel's gap, which the barrier for electrons subtracts, is unchecked, as are the density, the permittivity and the bonds.", "properties": {}}, "caveats": ["The potential feels no long-range field, and it sets where the ions near the interface end up, and so the interface's dipole. Melting eight pairs again in r²SCAN moved their mean barriers by up to 0.7 eV, and the standard errors leave that out.", "A stack has a gap if r²SCAN gives it over 0.3 eV at its one k-point. The others are averaged in, and the mean is unsound if they are the majority.", "By our own rule, a cell is partly crystallised if its cations' strongest Bragg peak is over half a perfect crystal's. Glassy ones have 0.15 to 0.4 of it, and some lie between.", "The hybrid's gaps of these glasses can miss those of real films by about 2 eV either way. Silica's is 9.9 eV against a measured 8.9 (Afanas'ev and Stesmans, 2000)."], "against_photoemission": "This very pair wasn't compared. In the check's HfO₂ on Si, the insulator's conduction edge over the channel's valence edge is 0.65 eV below the median of 3 series of measurements (whose values span 0.1 eV), and the barrier for holes is 1.12 eV above the median of 6 series of measurements (whose values span 0.6 eV). In the check's Hf₀.₉Si₀.₁O₂ on Si, the insulator's conduction edge over the channel's valence edge is 0.25 eV below one group's measured value, and the barrier for holes is 0.63 eV above one group's measured value. Nitrogen moves the valence edge, and this design may miss by another amount.", "this_stack": {"electron_barrier_ev": 1.45, "hole_barrier_ev": 2.577, "r2scan_gap_at_one_k_point_ev": 0.424}, "mean_of_all_stacks": {"electron_barrier_ev": 1.39, "hole_barrier_ev": 2.634, "percent_with_a_gap": 90.0}, "partly_crystallised": false, "strongest_bragg_peak_of_the_cations": 0.36, "mean_atom_of_the_channel_faces": {"bonds_to_insulator_anions": 1.875, "bonds_to_insulator_cations": 0.0, "bonds_along_the_face": 0.125, "share_with_under_four_bonds": 0.0}, "largest_force_left_ev_angstrom": 0.353, "quench_ps": 13.8, "structure_from_learned_potential": {"lattice_angstrom": [[10.88, 0.0, 0.0], [0.0, 10.88, 0.0], [0.0, 0.0, 29.796]], "sites_fractional": [["Si", 0.9533, 0.9529, 0.4569], ["Si", 0.2842, 0.2632, 0.4501], ["Si", 0.0208, 0.5202, 0.4612], ["Si", 0.2413, 0.7246, 0.4603], ["Si", 0.5436, 0.0166, 0.4608], ["Si", 0.7397, 0.2252, 0.4564], ["Si", 0.488, 0.4766, 0.4508], ["Si", 0.8027, 0.7834, 0.4543], ["Si", 0.1233, 0.3711, 0.4134], ["Si", 0.3898, 0.1112, 0.4108], ["Si", 0.1272, 0.8713, 0.4155], ["Si", 0.3779, 0.6254, 0.4097], ["Si", 0.6351, 0.3685, 0.4088], ["Si", 0.8755, 0.1143, 0.4101], ["Si", 0.6367, 0.8724, 0.412], ["Si", 0.8842, 0.6236, 0.4106], ["Si", 0.9994, 0.2475, 0.3667], ["Si", 0.2492, 0.9977, 0.3673], ["Si", 0.0055, 0.7522, 0.3655], ["Si", 0.2475, 0.4992, 0.3659], ["Si", 0.5026, 0.2475, 0.3647], ["Si", 0.7499, 0.998, 0.3638], ["Si", 0.5038, 0.7522, 0.3663], ["Si", 0.7532, 0.5022, 0.3654], ["Si", 0.125, 0.125, 0.3195], ["Si", 0.375, 0.375, 0.3195], ["Si", 0.125, 0.625, 0.3195], ["Si", 0.375, 0.875, 0.3195], ["Si", 0.625, 0.125, 0.3195], ["Si", 0.875, 0.375, 0.3195], ["Si", 0.625, 0.625, 0.3195], ["Si", 0.875, 0.875, 0.3195], ["Si", 0.0, 0.0, 0.2739], ["Si", 0.25, 0.25, 0.2739], ["Si", 0.0, 0.5, 0.2739], ["Si", 0.25, 0.75, 0.2739], ["Si", 0.5, 0.0, 0.2739], ["Si", 0.75, 0.25, 0.2739], ["Si", 0.5, 0.5, 0.2739], ["Si", 0.75, 0.75, 0.2739], ["Si", 0.125, 0.375, 0.2282], ["Si", 0.375, 0.125, 0.2282], ["Si", 0.125, 0.875, 0.2282], ["Si", 0.375, 0.625, 0.2282], ["Si", 0.625, 0.375, 0.2282], ["Si", 0.875, 0.125, 0.2282], ["Si", 0.625, 0.875, 0.2282], ["Si", 0.875, 0.625, 0.2282], ["Si", 0.0, 0.25, 0.1826], ["Si", 0.25, 0.0, 0.1826], ["Si", 0.0, 0.75, 0.1826], ["Si", 0.25, 0.5, 0.1826], ["Si", 0.5, 0.25, 0.1826], ["Si", 0.75, 0.0, 0.1826], ["Si", 0.5, 0.75, 0.1826], ["Si", 0.75, 0.5, 0.1826], ["Si", 0.125, 0.125, 0.1369], ["Si", 0.375, 0.375, 0.1369], ["Si", 0.125, 0.625, 0.1369], ["Si", 0.375, 0.875, 0.1369], ["Si", 0.625, 0.125, 0.1369], ["Si", 0.875, 0.375, 0.1369], ["Si", 0.625, 0.625, 0.1369], ["Si", 0.875, 0.875, 0.1369], ["Si", 0.9966, 0.0002, 0.0886], ["Si", 0.2493, 0.2503, 0.0895], ["Si", 0.002, 0.4986, 0.0917], ["Si", 0.2434, 0.7529, 0.0894], ["Si", 0.4979, 0.0006, 0.0905], ["Si", 0.7429, 0.2552, 0.0909], ["Si", 0.4937, 0.5046, 0.0879], ["Si", 0.7447, 0.7542, 0.0899], ["Si", 0.1252, 0.3758, 0.0431], ["Si", 0.3673, 0.1183, 0.0437], ["Si", 0.1159, 0.8718, 0.0403], ["Si", 0.3601, 0.6268, 0.0408], ["Si", 0.618, 0.3776, 0.0419], ["Si", 0.8631, 0.1267, 0.0454], ["Si", 0.6192, 0.8787, 0.0417], ["Si", 0.8704, 0.6217, 0.0486], ["Si", 0.9724, 0.2699, 0.0028], ["Si", 0.2586, 0.9798, 0.9938], ["Si", 0.9964, 0.7257, 0.9974], ["Si", 0.2131, 0.5223, 0.9913], ["Si", 0.5076, 0.2293, 0.9995], ["Si", 0.7199, 0.0298, 0.9954], ["Si", 0.4667, 0.7755, 0.9984], ["Si", 0.7717, 0.4823, 0.9993], ["Hf", 0.8954, 0.3286, 0.554], ["O", 0.2369, 0.6196, 0.6072], ["O", 0.4606, 0.8771, 0.7678], ["O", 0.5997, 0.976, 0.5916], ["O", 0.2918, 0.7014, 0.7303], ["O", 0.5736, 0.0984, 0.8683], ["O", 0.3171, 0.1206, 0.8683], ["O", 0.9266, 0.1748, 0.8697], ["O", 0.6318, 0.5817, 0.8617], ["O", 0.3067, 0.088, 0.7818], ["O", 0.377, 0.6103, 0.8589], ["O", 0.9643, 0.9881, 0.5105], ["Hf", 0.7017, 0.2397, 0.747], ["O", 0.5678, 0.2793, 0.6043], ["O", 0.5887, 0.6756, 0.5763], ["Hf", 0.4121, 0.1161, 0.7266], ["Hf", 0.6642, 0.6403, 0.6454], ["Hf", 0.2126, 0.2402, 0.8178], ["O", 0.819, 0.7095, 0.6141], ["Hf", 0.2821, 0.9614, 0.8295], ["N", 0.2973, 0.7666, 0.51], ["O", 0.2511, 0.304, 0.7511], ["O", 0.5842, 0.3666, 0.7703], ["O", 0.0632, 0.2164, 0.5592], ["O", 0.7729, 0.0221, 0.8387], ["Hf", 0.3303, 0.6921, 0.6635], ["O", 0.8325, 0.0892, 0.7535], ["Hf", 0.2861, 0.9848, 0.6394], ["O", 0.7314, 0.233, 0.6768], ["O", 0.6175, 0.1356, 0.9821], ["O", 0.6948, 0.8506, 0.7768], ["N", 0.8657, 0.5889, 0.7831], ["Hf", 0.9457, 0.0415, 0.8081], ["Hf", 0.5163, 0.8455, 0.561], ["O", 0.5753, 0.0895, 0.7627], ["O", 0.8539, 0.3555, 0.7376], ["Hf", 0.8905, 0.6432, 0.7147], ["N", 0.9663, 0.4182, 0.6099], ["O", 0.3278, 0.1053, 0.5912], ["O", 0.7181, 0.7254, 0.7031], ["Hf", 0.0331, 0.6846, 0.8182], ["O", 0.8802, 0.3809, 0.9852], ["O", 0.5072, 0.9246, 0.5019], ["O", 0.5206, 0.7159, 0.9521], ["Hf", 0.8804, 0.3485, 0.6693], ["O", 0.9686, 0.856, 0.7989], ["N", 0.9152, 0.7537, 0.9503], ["Hf", 0.1207, 0.8341, 0.7357], ["O", 0.7867, 0.517, 0.6735], ["O", 0.2041, 0.0345, 0.9478], ["O", 0.2452, 0.1125, 0.6875], ["Hf", 0.5192, 0.7099, 0.8875], ["O", 0.0389, 0.2301, 0.7851], ["Hf", 0.5189, 0.4629, 0.8195], ["O", 0.8296, 0.2935, 0.4915], ["O", 0.2472, 0.2092, 0.4982], ["Hf", 0.107, 0.2015, 0.72], ["O", 0.7501, 0.4681, 0.5623], ["Hf", 0.9752, 0.056, 0.5715], ["Zr", 0.561, 0.4709, 0.5627], ["Hf", 0.4164, 0.3622, 0.6418], ["O", 0.3651, 0.5219, 0.7791], ["O", 0.442, 0.9795, 0.6826], ["O", 0.3665, 0.8785, 0.9805], ["O", 0.3796, 0.3761, 0.4597], ["Hf", 0.8843, 0.0076, 0.6955], ["O", 0.5988, 0.333, 0.8681], ["Hf", 0.0075, 0.799, 0.6356], ["O", 0.7925, 0.7293, 0.5063], ["O", 0.1243, 0.0663, 0.8347], ["O", 0.0862, 0.6101, 0.8809], ["O", 0.754, 0.5427, 0.95], ["Hf", 0.3787, 0.7126, 0.7905], ["O", 0.2326, 0.3288, 0.6254], ["Hf", 0.728, 0.6912, 0.8132], ["O", 0.4361, 0.8599, 0.8516], ["Zr", 0.9061, 0.5758, 0.9122], ["O", 0.0227, 0.6238, 0.6633], ["O", 0.4428, 0.2715, 0.9527], ["O", 0.5584, 0.6436, 0.7886], ["O", 0.5102, 0.7402, 0.6712], ["O", 0.541, 0.5186, 0.4992], ["O", 0.1506, 0.3013, 0.8789], ["Hf", 0.5954, 0.9581, 0.8202], ["O", 0.0711, 0.6518, 0.7483], ["Hf", 0.4541, 0.2307, 0.889], ["O", 0.1304, 0.6215, 0.4677], ["O", 0.9957, 0.958, 0.8908], ["Hf", 0.1227, 0.4803, 0.6373], ["N", 0.1164, 0.4701, 0.8079], ["O", 0.9653, 0.4968, 0.5121], ["O", 0.0606, 0.0196, 0.7396], ["Hf", 0.0849, 0.1223, 0.9053], ["O", 0.391, 0.3819, 0.5666], ["N", 0.8223, 0.1737, 0.5832], ["Zr", 0.8628, 0.6278, 0.5551], ["O", 0.1327, 0.938, 0.5898], ["O", 0.0709, 0.3944, 0.6984], ["Hf", 0.2194, 0.4827, 0.8746], ["Hf", 0.2101, 0.4941, 0.7469], ["O", 0.2557, 0.4831, 0.9409], ["O", 0.0165, 0.2038, 0.9577], ["Hf", 0.5949, 0.8686, 0.7149], ["Hf", 0.2081, 0.7694, 0.5658], ["O", 0.9149, 0.9609, 0.6265], ["O", 0.5274, 0.5092, 0.6326], ["N", 0.2054, 0.8027, 0.8056], ["N", 0.6316, 0.1328, 0.4751], ["O", 0.3647, 0.8333, 0.6024], ["Zr", 0.9281, 0.4022, 0.8028], ["O", 0.8721, 0.7056, 0.8629], ["O", 0.7014, 0.9869, 0.6801], ["O", 0.7666, 0.9923, 0.9455], ["O", 0.0921, 0.6117, 0.9808], ["O", 0.8822, 0.4422, 0.8667], ["Hf", 0.2553, 0.246, 0.5629], ["Hf", 0.67, 0.1338, 0.6192], ["O", 0.0259, 0.7183, 0.5689], ["O", 0.4696, 0.2557, 0.6914], ["O", 0.3651, 0.3561, 0.8452], ["O", 0.6643, 0.8217, 0.8662], ["N", 0.9452, 0.8271, 0.7019], ["Hf", 0.7456, 0.1986, 0.8671], ["Hf", 0.8483, 0.8707, 0.9052], ["O", 0.3013, 0.5051, 0.6794], ["O", 0.7792, 0.2663, 0.8094], ["O", 0.9735, 0.1733, 0.6745], ["N", 0.1886, 0.8331, 0.668]]}, "structure_after_r2scan": {"lattice_angstrom": [[10.88, 0.0, 0.0], [0.0, 10.88, 0.0], [0.0, 0.0, 29.796]], "sites_fractional": [["Si", 0.955, 0.9563, 0.4582], ["Si", 0.2888, 0.2686, 0.4521], ["Si", 0.0242, 0.5249, 0.4618], ["Si", 0.2432, 0.7279, 0.4617], ["Si", 0.5441, 0.02, 0.462], ["Si", 0.7433, 0.2312, 0.4587], ["Si", 0.4904, 0.4821, 0.4507], ["Si", 0.805, 0.7878, 0.4561], ["Si", 0.1254, 0.3731, 0.4147], ["Si", 0.3899, 0.1151, 0.412], ["Si", 0.1274, 0.8748, 0.4161], ["Si", 0.3777, 0.629, 0.4097], ["Si", 0.6361, 0.3714, 0.409], ["Si", 0.879, 0.1167, 0.4109], ["Si", 0.6382, 0.8728, 0.4132], ["Si", 0.8838, 0.6264, 0.4121], ["Si", 0.0015, 0.2498, 0.3672], ["Si", 0.251, 0.9994, 0.3678], ["Si", 0.0059, 0.7533, 0.3663], ["Si", 0.2485, 0.5001, 0.3666], ["Si", 0.5039, 0.2483, 0.3657], ["Si", 0.7509, 0.0001, 0.3651], ["Si", 0.5051, 0.754, 0.3665], ["Si", 0.7551, 0.5039, 0.3659], ["Si", 0.125, 0.125, 0.3195], ["Si", 0.375, 0.375, 0.3195], ["Si", 0.125, 0.625, 0.3195], ["Si", 0.375, 0.875, 0.3195], ["Si", 0.625, 0.125, 0.3195], ["Si", 0.875, 0.375, 0.3195], ["Si", 0.625, 0.625, 0.3195], ["Si", 0.875, 0.875, 0.3195], ["Si", 0.0, 0.0, 0.2739], ["Si", 0.25, 0.25, 0.2739], ["Si", 0.0, 0.5, 0.2739], ["Si", 0.25, 0.75, 0.2739], ["Si", 0.5, 0.0, 0.2739], ["Si", 0.75, 0.25, 0.2739], ["Si", 0.5, 0.5, 0.2739], ["Si", 0.75, 0.75, 0.2739], ["Si", 0.125, 0.375, 0.2282], ["Si", 0.375, 0.125, 0.2282], ["Si", 0.125, 0.875, 0.2282], ["Si", 0.375, 0.625, 0.2282], ["Si", 0.625, 0.375, 0.2282], ["Si", 0.875, 0.125, 0.2282], ["Si", 0.625, 0.875, 0.2282], ["Si", 0.875, 0.625, 0.2282], ["Si", 0.0, 0.25, 0.1826], ["Si", 0.25, 0.0, 0.1826], ["Si", 0.0, 0.75, 0.1826], ["Si", 0.25, 0.5, 0.1826], ["Si", 0.5, 0.25, 0.1826], ["Si", 0.75, 0.0, 0.1826], ["Si", 0.5, 0.75, 0.1826], ["Si", 0.75, 0.5, 0.1826], ["Si", 0.125, 0.125, 0.1369], ["Si", 0.375, 0.375, 0.1369], ["Si", 0.125, 0.625, 0.1369], ["Si", 0.375, 0.875, 0.1369], ["Si", 0.625, 0.125, 0.1369], ["Si", 0.875, 0.375, 0.1369], ["Si", 0.625, 0.625, 0.1369], ["Si", 0.875, 0.875, 0.1369], ["Si", 0.9986, 0.9993, 0.0899], ["Si", 0.2484, 0.252, 0.0905], ["Si", 0.0008, 0.5009, 0.0925], ["Si", 0.2428, 0.7554, 0.0896], ["Si", 0.4963, 0.0023, 0.0912], ["Si", 0.7414, 0.2571, 0.0919], ["Si", 0.4918, 0.5068, 0.0888], ["Si", 0.7441, 0.7545, 0.0913], ["Si", 0.1252, 0.3787, 0.0447], ["Si", 0.3679, 0.1236, 0.0447], ["Si", 0.1187, 0.8774, 0.0397], ["Si", 0.3598, 0.6293, 0.0412], ["Si", 0.6171, 0.3826, 0.0431], ["Si", 0.8636, 0.1249, 0.0491], ["Si", 0.6187, 0.878, 0.044], ["Si", 0.8707, 0.6259, 0.0499], ["Si", 0.9708, 0.2693, 0.008], ["Si", 0.2652, 0.9872, 0.9943], ["Si", 0.9962, 0.7301, 0.9994], ["Si", 0.2098, 0.5264, 0.9938], ["Si", 0.5097, 0.2331, 0.0015], ["Si", 0.72, 0.03, 0.0009], ["Si", 0.4685, 0.7783, 0.9999], ["Si", 0.7737, 0.4848, 0.002], ["Hf", 0.9067, 0.3351, 0.5565], ["O", 0.2428, 0.6335, 0.6082], ["O", 0.4588, 0.9262, 0.7718], ["O", 0.6228, 0.9647, 0.5939], ["O", 0.3133, 0.7557, 0.73], ["O", 0.597, 0.1252, 0.8771], ["O", 0.3637, 0.1409, 0.8517], ["O", 0.9424, 0.1989, 0.8693], ["O", 0.6369, 0.6043, 0.8606], ["O", 0.2771, 0.0984, 0.7726], ["O", 0.382, 0.6291, 0.8617], ["O", 0.9696, 0.9929, 0.5117], ["Hf", 0.7055, 0.2594, 0.748], ["O", 0.5821, 0.2515, 0.6093], ["O", 0.5871, 0.6756, 0.579], ["Hf", 0.4254, 0.1063, 0.7309], ["Hf", 0.6729, 0.6331, 0.6494], ["Hf", 0.2219, 0.2576, 0.8202], ["O", 0.8203, 0.7102, 0.6162], ["Hf", 0.2921, 0.9793, 0.8255], ["N", 0.2984, 0.7701, 0.5116], ["O", 0.264, 0.3187, 0.7539], ["O", 0.6009, 0.401, 0.7702], ["O", 0.0745, 0.2253, 0.5614], ["O", 0.7839, 0.0467, 0.8436], ["Hf", 0.3361, 0.7097, 0.6647], ["O", 0.8398, 0.1006, 0.7575], ["Hf", 0.2961, 0.9973, 0.6388], ["O", 0.7538, 0.2277, 0.6799], ["O", 0.6194, 0.1364, 0.9881], ["O", 0.6945, 0.875, 0.7793], ["N", 0.8775, 0.6047, 0.7883], ["Hf", 0.9538, 0.0609, 0.8127], ["Hf", 0.5255, 0.8485, 0.5623], ["O", 0.5812, 0.1256, 0.773], ["O", 0.8653, 0.3716, 0.7401], ["Hf", 0.8987, 0.643, 0.7186], ["N", 0.9788, 0.4246, 0.6125], ["O", 0.349, 0.1301, 0.5963], ["O", 0.7253, 0.7215, 0.7081], ["Hf", 0.0378, 0.706, 0.8214], ["O", 0.8743, 0.3753, 0.9911], ["O", 0.509, 0.9323, 0.5044], ["O", 0.5258, 0.7235, 0.9532], ["Hf", 0.9011, 0.3496, 0.6721], ["O", 0.9653, 0.8721, 0.8072], ["N", 0.9181, 0.7611, 0.9519], ["Hf", 0.1317, 0.8407, 0.7346], ["O", 0.7978, 0.5168, 0.6765], ["O", 0.221, 0.0476, 0.9473], ["O", 0.2646, 0.1252, 0.6862], ["Hf", 0.5243, 0.7305, 0.8885], ["O", 0.0482, 0.2343, 0.7873], ["Hf", 0.5252, 0.4872, 0.8192], ["O", 0.8319, 0.2982, 0.4943], ["O", 0.257, 0.2141, 0.5007], ["Hf", 0.13, 0.1999, 0.7243], ["O", 0.7572, 0.4767, 0.5646], ["Hf", 0.9901, 0.0623, 0.5722], ["Zr", 0.5695, 0.4902, 0.5608], ["Hf", 0.4488, 0.3374, 0.6407], ["O", 0.365, 0.5505, 0.7797], ["O", 0.4507, 0.9755, 0.6839], ["O", 0.3709, 0.8834, 0.9821], ["O", 0.3849, 0.381, 0.4624], ["Hf", 0.8958, 0.0174, 0.7012], ["O", 0.6063, 0.3598, 0.8679], ["Hf", 0.0027, 0.8017, 0.6392], ["O", 0.793, 0.7374, 0.5089], ["O", 0.1411, 0.0796, 0.8417], ["O", 0.0921, 0.6222, 0.8816], ["O", 0.7627, 0.5434, 0.9521], ["Hf", 0.3827, 0.7345, 0.792], ["O", 0.2594, 0.3514, 0.6264], ["Hf", 0.7363, 0.7148, 0.8147], ["O", 0.4426, 0.8757, 0.8524], ["Zr", 0.9123, 0.5883, 0.9147], ["O", 0.0278, 0.6288, 0.6666], ["O", 0.4517, 0.276, 0.9536], ["O", 0.5622, 0.6753, 0.7887], ["O", 0.5211, 0.7366, 0.6725], ["O", 0.55, 0.5324, 0.497], ["O", 0.1801, 0.3028, 0.8853], ["Hf", 0.6052, 0.989, 0.8248], ["O", 0.0855, 0.6586, 0.752], ["Hf", 0.4677, 0.254, 0.8885], ["O", 0.135, 0.6232, 0.4693], ["O", 0.9951, 0.978, 0.8965], ["Hf", 0.1379, 0.4921, 0.6398], ["N", 0.1274, 0.4622, 0.8136], ["O", 0.9703, 0.5037, 0.5135], ["O", 0.0655, 0.0209, 0.7417], ["Hf", 0.0903, 0.1357, 0.9093], ["O", 0.4188, 0.3791, 0.5656], ["N", 0.8389, 0.1804, 0.5857], ["Zr", 0.8715, 0.6356, 0.5561], ["O", 0.1543, 0.9651, 0.5868], ["O", 0.084, 0.3967, 0.7003], ["Hf", 0.2312, 0.4975, 0.8768], ["Hf", 0.2117, 0.4963, 0.7499], ["O", 0.2585, 0.493, 0.9436], ["O", 0.0173, 0.2054, 0.9628], ["Hf", 0.6026, 0.8662, 0.717], ["Hf", 0.2127, 0.7847, 0.5676], ["O", 0.926, 0.9723, 0.6298], ["O", 0.5457, 0.4934, 0.6354], ["N", 0.2088, 0.8172, 0.8075], ["N", 0.6365, 0.1343, 0.4748], ["O", 0.375, 0.8451, 0.6033], ["Zr", 0.9354, 0.4111, 0.8061], ["O", 0.8741, 0.7163, 0.8666], ["O", 0.7101, 0.9843, 0.685], ["O", 0.7688, 0.9892, 0.952], ["O", 0.0849, 0.6106, 0.982], ["O", 0.8805, 0.4443, 0.8703], ["Hf", 0.2677, 0.2595, 0.5643], ["Hf", 0.6961, 0.12, 0.623], ["O", 0.0297, 0.7345, 0.5713], ["O", 0.4931, 0.2509, 0.6976], ["O", 0.3751, 0.3824, 0.8458], ["O", 0.6728, 0.8426, 0.8687], ["N", 0.949, 0.8301, 0.7061], ["Hf", 0.7605, 0.2313, 0.87], ["Hf", 0.8504, 0.8833, 0.9076], ["O", 0.2876, 0.5407, 0.6867], ["O", 0.7835, 0.282, 0.81], ["O", 0.9929, 0.1774, 0.6798], ["N", 0.1854, 0.8457, 0.6651]]}, "definitions": "The barrier for holes is the channel's valence edge less the insulator's, and that for electrons is the insulator's conduction edge less the channel's. By our own rule, the glass's valence edge passes over one filled level for every 20 anions, which in oxides usually puts it 0.2 to 0.7 eV under the highest, and with nitrogen can put it further. Its conduction edge passes over up to as many empty levels that are spread over fewer than ten atoms.", "run_times": ["r²SCAN and HSE06 on the channel's crystal in our DFT code (8 atoms): 26 s on 16 vCPUs (Intel Xeon).", "melt, quench and vibrations of the glass with PET-MAD, 6 runs (99 atoms): 2,649 to 2,935 s each on 4 vCPUs (AMD EPYC).", "r²SCAN relaxation of the glass in our DFT code, 6 runs (99 atoms): 264 to 1,214 s each on 16 vCPUs (AMD EPYC, Intel Xeon).", "levels of the glass in our DFT code, once with HSE06 and twice with dielectric-dependent PBE0, 6 runs (99 atoms): 706 to 851 s each on 16 vCPUs (AMD EPYC, Intel Xeon).", "melt and quench of the insulator on the channel with PET-MAD, 10 runs (216 atoms): 578 to 5,066 s each on 16 vCPUs (AMD EPYC, Intel Xeon).", "r²SCAN relaxation of the stack in our DFT code, 10 runs (216 atoms): 151 to 537 s each on 16 vCPUs (AMD EPYC, Intel Xeon)."]}